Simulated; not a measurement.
{"material": "amorphous SiO₂/largely crystalline HfO₂ with an oxide layer of 75% Sc and 25% Y", "family": "dipole layers between amorphous silica and largely crystalline hafnia", "design": {"dopant": "Y", "codopant": "Sc", "share": 75}, "added_cations_1e14_per_cm2": {"Sc": 5.44, "Y": 1.81}, "method": "Learned potentials made this structure. NEP89 quenched the two films, and PET-MAD relaxed them, and then, with every mass set to 25 u, melted the middle of the stack at 5000 K, held it at 3200 K for 4.5 ps, cooled it to 1400 K in 9 ps and then to 100 K, and relaxed it. r²SCAN at 500 eV (PAW, Γ point, dipole correction) then relaxed it for up to 12 steps, towards 0.12 eV/Å. Atoms tagged 0 stayed where the potentials put them, and those tagged 2 moved as one body. The undoped stacks' and crystalline oxides' values were calculated beforehand in the DFT code, with the same PAW files. A threshold shift is the vacuum step of a blank, which is the same stack with a layer of HfO₂, less this stack's.", "check_against_measurements": "This method missed its check: for six elements, differences between mean shifts were 0.32 V off, where 0.25 was allowed and predicting no change gives 0.44. That supports a large change's direction, and not its size. The other quantities are unchecked. Measured with Sc alone, in other stacks: −0.05 V for a whole film of its oxide, with fixed charge taken out (Adachi et al., ECS Transactions 11(4), 157, 2007). Measured with Y alone, in other stacks: −0.14 V for 0.1 nm of its oxide, and −0.22 V for 0.7 nm (Zheng et al., IEEE Transactions on Electron Devices, 2022).", "limits": "There is no silicon channel, gate metal or fixed charge, and the layer was put at the interface by hand. The potentials have no explicit long-range electrostatics. PET-MAD's energies favour large dipoles more than r²SCAN's do, so it probably exaggerates differences between layers. The slab's free faces can set its gap. The melt's height is fixed by an assumed volume for each oxide, which the added thickness mostly repeats.", "note": "This is one small glass. Its step scatters from glass to glass by 0.6 to 1.2 V, depending on the layer, so only the mean of many is a prediction. A state's shares are as the DFT code divides it among the atoms, and another division would give other shares.", "zero_of_the_shifts": "The blank only adds HfO₂ to HfO₂, which should shift nothing, yet its vacuum step lies 0.26 ± 0.05 V from that of the stack with no layer, for an unknown cause. So the zero of these shifts is unsure by about that much, and those from the blank were mostly more negative than the measured ones. This layer's mean shift is negative from the blank and positive from the stack with no layer, so the calculation doesn't show which way it moves a threshold.", "threshold_shift_of_all_cells_V": {"mean": -0.136, "standard_error": 0.066, "cells": 128, "mean_from_the_stack_with_no_layer": 0.129}, "r2SCAN": {"vacuum_step_hafnia_less_silica_eV": -1.41, "slab_gap_eV": 4.105, "highest_filled_state_shares": {"O": 0.93, "Si": 0.0, "Hf": 0.06, "Sc": 0.0, "Y": 0.0}, "lowest_empty_state_shares": {"O": 0.39, "Si": 0.0, "Hf": 0.44, "Sc": 0.13, "Y": 0.04}, "threshold_shift_V": 0.239, "largest_force_left_eV_per_angstrom": 0.098, "dopants": {"Sc": {"effective_coordination_number": 4.92, "oxygen_bond_angstrom": 2.072, "share_of_its_oxygens_on_Si": 0.33, "share_of_its_oxygens_on_Hf": 0.67}, "Y": {"effective_coordination_number": 4.39, "oxygen_bond_angstrom": 2.232, "share_of_its_oxygens_on_Si": 0.4, "share_of_its_oxygens_on_Hf": 0.6}}, "Si_O_Si_bridges": 43, "oxygens_on_one_Si": 10, "O_O_bonds": 0}, "structure_from_the_learned_potentials": {"cell_angstrom": [10.5, 10.5, 29.0], "elements": "O O O O O Si Si O O O O O O O Si O O Si O O O Si Si Si Si O O Si O O O Si O Si O O O O O O O Si O O O Si O Si O O Si Si O O Si O Si O O Si Si O O O Si O Si O O Si O Si Hf Hf Hf Hf Hf O O O O Hf O O Hf O Hf Hf Hf O O O O Hf O Hf O O O O O O O O O O O O O O O Hf Hf O Hf O Hf O O O Hf O Hf O O O O Hf O Hf O Hf Hf Hf O O O O O O O O O Hf Sc O Sc Y O O O O O O Sc O Sc O O Sc Y O O Sc", "tags": "11101111001111100001111010001011000001101101100001000001001011000110000121212121212221212211122211122221221121121221221211112211111121221221221111111111111111111111", "positions_angstrom": [[1.932, 6.719, 12.066], [6.079, 0.202, 11.355], [2.111, 4.712, 10.296], [6.349, 4.383, 5.952], [6.958, 9.013, 9.452], [6.15, 1.199, 12.654], [2.802, 5.5, 11.548], [3.223, 0.339, 16.339], [3.03, 7.819, 6.305], [0.044, 4.913, 8.683], [10.093, 0.362, 10.093], [5.986, 2.787, 12.366], [5.739, 10.195, 16.064], [9.572, 6.981, 12.723], [3.852, 4.561, 14.402], [4.617, 9.996, 6.473], [5.6, 1.878, 5.959], [1.66, 4.864, 8.739], [2.139, 3.711, 7.707], [5.16, 0.598, 13.796], [7.956, 9.02, 12.047], [5.681, 6.464, 10.923], [2.594, 9.905, 8.992], [7.954, 4.515, 6.217], [6.669, 9.218, 11.032], [3.749, 8.804, 8.654], [10.024, 2.492, 7.638], [2.183, 3.877, 6.086], [4.18, 5.973, 10.867], [4.959, 3.397, 8.032], [10.07, 1.803, 12.386], [6.52, 4.236, 12.9], [3.728, 3.622, 5.656], [8.817, 10.15, 6.353], [9.662, 0.844, 5.621], [1.021, 2.878, 5.491], [1.15, 9.013, 8.651], [6.517, 5.41, 11.81], [5.695, 7.998, 11.492], [2.187, 6.271, 8.144], [2.354, 8.965, 14.475], [2.677, 1.459, 11.005], [5.723, 0.973, 8.431], [9.702, 8.375, 10.228], [1.332, 2.191, 10.449], [6.803, 7.678, 8.504], [1.872, 5.429, 5.677], [10.202, 9.527, 9.135], [5.679, 7.827, 7.334], [0.952, 4.347, 17.803], [5.149, 3.364, 6.404], [10.038, 2.383, 6.01], [9.385, 9.998, 7.854], [8.171, 4.303, 7.832], [5.798, 0.552, 6.849], [3.987, 2.171, 10.289], [9.48, 3.697, 8.58], [8.848, 3.365, 5.47], [9.319, 2.971, 10.042], [4.233, 8.568, 7.139], [9.477, 8.372, 11.864], [6.393, 6.462, 9.476], [7.244, 10.468, 6.469], [8.555, 5.945, 5.7], [9.135, 7.288, 6.419], [2.574, 10.359, 10.545], [4.393, 1.913, 8.743], [8.223, 7.359, 7.778], [0.26, 7.228, 6.597], [1.817, 6.752, 6.632], [8.934, 8.699, 5.618], [10.275, 1.834, 10.764], [0.895, 1.284, 23.093], [5.153, 4.605, 19.463], [3.489, 3.035, 22.009], [10.177, 8.369, 19.358], [8.738, 6.535, 21.985], [3.716, 6.147, 19.303], [2.373, 4.783, 21.713], [6.232, 6.572, 19.69], [7.618, 4.786, 21.701], [0.107, 2.754, 16.71], [4.86, 3.039, 23.482], [7.302, 10.029, 23.519], [6.154, 1.283, 23.105], [8.902, 10.058, 19.842], [3.49, 6.536, 22.006], [4.984, 1.678, 15.714], [8.736, 10.034, 21.984], [2.046, 3.032, 23.53], [8.643, 4.724, 18.012], [0.217, 6.792, 15.209], [7.814, 6.368, 15.76], [6.155, 4.784, 23.102], [10.104, 3.034, 23.46], [0.899, 4.782, 23.095], [5.496, 8.076, 14.615], [6.547, 2.959, 19.517], [8.626, 9.383, 15.138], [4.899, 1.291, 21.523], [4.9, 8.285, 21.522], [7.303, 6.535, 23.516], [2.045, 6.535, 23.522], [3.624, 5.77, 15.514], [7.619, 8.284, 21.698], [10.146, 1.288, 21.504], [0.089, 1.48, 15.13], [5.874, 7.561, 17.362], [10.147, 8.288, 21.505], [3.7, 3.12, 15.086], [0.912, 10.021, 19.727], [6.156, 8.282, 23.1], [7.543, 6.435, 18.162], [7.303, 3.036, 23.518], [0.898, 8.286, 23.093], [1.124, 1.45, 18.032], [3.488, 10.038, 22.005], [4.859, 10.038, 23.477], [9.736, 3.9, 15.285], [2.044, 10.035, 23.526], [3.955, 9.07, 15.713], [0.848, 6.663, 19.159], [5.3, 1.27, 19.478], [3.622, 10.19, 19.647], [10.105, 6.536, 23.46], [4.859, 6.536, 23.482], [9.538, 3.035, 19.953], [5.072, 8.251, 19.127], [3.911, 3.041, 19.882], [2.192, 10.206, 18.163], [6.023, 4.884, 17.56], [10.148, 4.9, 19.344], [8.736, 3.035, 21.985], [10.044, 1.139, 19.399], [2.371, 1.287, 21.71], [10.147, 4.783, 21.508], [0.719, 8.901, 17.476], [2.374, 8.288, 21.712], [4.897, 4.789, 21.522], [8.778, 8.015, 17.885], [10.103, 10.04, 23.459], [7.618, 1.284, 21.707], [3.146, 4.638, 12.931], [6.842, 9.651, 14.534], [1.095, 7.596, 13.532], [8.036, 4.112, 13.404], [5.798, 6.342, 15.724], [2.307, 6.211, 17.649], [7.568, 0.888, 13.42], [3.101, 0.869, 8.276], [3.4, 8.39, 17.55], [8.917, 6.525, 19.88], [0.152, 9.231, 12.648], [2.701, 1.45, 12.588], [9.757, 8.266, 16.216], [6.09, 9.921, 19.234], [7.241, 3.108, 17.531], [9.059, 1.955, 17.645], [6.825, 2.48, 15.625], [8.957, 2.331, 14.057], [1.245, 0.4, 13.663], [5.514, 4.8, 14.111], [5.204, 1.971, 17.638], [9.134, 5.638, 14.463]]}, "structure_after_r2SCAN": {"cell_angstrom": [10.5, 10.5, 29.0], "elements": "O O O O O Si Si O O O O O O O Si O O Si O O O Si Si Si Si O O Si O O O Si O Si O O O O O O O Si O O O Si O Si O O Si Si O O Si O Si O O Si Si O O O Si O Si O O Si O Si Hf Hf Hf Hf Hf O O O O Hf O O Hf O Hf Hf Hf O O O O Hf O Hf O O O O O O O O O O O O O O O Hf Hf O Hf O Hf O O O Hf O Hf O O O O Hf O Hf O Hf Hf Hf O O O O O O O O O Hf Sc O Sc Y O O O O O O Sc O Sc O O Sc Y O O Sc", "tags": "11101111001111100001111010001011000001101101100001000001001011000110000121212121212221212211122211122221221121121221221211112211111121221221221111111111111111111111", "positions_angstrom": [[1.915, 6.789, 11.854], [6.098, 0.285, 11.143], [2.133, 4.668, 10.267], [6.349, 4.383, 5.952], [6.983, 9.043, 9.372], [6.167, 1.314, 12.413], [2.795, 5.532, 11.465], [3.222, 0.372, 16.023], [3.03, 7.819, 6.305], [0.044, 4.913, 8.683], [10.077, 0.35, 10.088], [6.013, 2.902, 12.118], [5.741, 10.248, 15.754], [9.54, 6.984, 12.615], [3.835, 4.607, 14.286], [4.617, 9.996, 6.473], [5.6, 1.878, 5.959], [1.66, 4.864, 8.739], [2.139, 3.711, 7.707], [5.158, 0.71, 13.525], [7.89, 9.026, 11.981], [5.665, 6.542, 10.895], [2.591, 9.91, 8.985], [7.954, 4.515, 6.217], [6.634, 9.279, 10.92], [3.749, 8.804, 8.654], [10.024, 2.492, 7.638], [2.183, 3.877, 6.086], [4.208, 5.95, 10.83], [4.959, 3.397, 8.032], [10.123, 1.81, 12.313], [6.543, 4.3, 12.771], [3.728, 3.622, 5.656], [8.817, 10.15, 6.353], [9.662, 0.844, 5.621], [1.021, 2.878, 5.491], [1.15, 9.013, 8.651], [6.572, 5.6, 11.831], [5.601, 8.107, 11.361], [2.187, 6.271, 8.144], [2.404, 8.949, 14.245], [2.658, 1.503, 10.942], [5.723, 0.973, 8.431], [9.661, 8.364, 10.18], [1.321, 2.19, 10.318], [6.803, 7.678, 8.504], [1.872, 5.429, 5.677], [10.202, 9.527, 9.135], [5.679, 7.827, 7.334], [0.984, 4.41, 17.54], [5.149, 3.364, 6.404], [10.038, 2.383, 6.01], [9.385, 9.998, 7.854], [8.171, 4.303, 7.832], [5.798, 0.552, 6.849], [3.988, 2.191, 10.259], [9.48, 3.697, 8.58], [8.848, 3.365, 5.47], [9.29, 2.967, 10.027], [4.233, 8.568, 7.139], [9.434, 8.387, 11.803], [6.394, 6.47, 9.463], [7.244, 10.468, 6.469], [8.555, 5.945, 5.7], [9.135, 7.288, 6.419], [2.575, 10.382, 10.536], [4.392, 1.914, 8.723], [8.223, 7.359, 7.778], [0.26, 7.228, 6.597], [1.817, 6.752, 6.632], [8.934, 8.699, 5.618], [10.281, 1.838, 10.702], [0.884, 1.326, 22.76], [5.125, 4.664, 19.139], [3.478, 3.077, 21.676], [10.17, 8.418, 19.045], [8.727, 6.577, 21.652], [3.693, 6.22, 19.028], [2.362, 4.825, 21.38], [6.221, 6.61, 19.396], [7.607, 4.828, 21.368], [0.166, 2.793, 16.47], [4.849, 3.081, 23.149], [7.291, 10.071, 23.186], [6.143, 1.325, 22.772], [8.898, 10.11, 19.517], [3.479, 6.578, 21.673], [4.976, 1.715, 15.441], [8.725, 10.076, 21.651], [2.036, 3.074, 23.197], [8.658, 4.778, 17.689], [0.272, 6.8, 15.047], [7.857, 6.446, 15.514], [6.144, 4.826, 22.769], [10.094, 3.076, 23.127], [0.888, 4.824, 22.762], [5.537, 8.112, 14.345], [6.546, 3.027, 19.214], [8.616, 9.487, 14.899], [4.889, 1.333, 21.19], [4.889, 8.327, 21.189], [7.292, 6.577, 23.183], [2.034, 6.577, 23.189], [3.635, 5.86, 15.334], [7.608, 8.326, 21.365], [10.136, 1.33, 21.171], [0.081, 1.46, 14.972], [5.868, 7.63, 17.075], [10.136, 8.33, 21.172], [3.638, 3.187, 14.986], [0.918, 10.041, 19.42], [6.145, 8.324, 22.767], [7.548, 6.486, 17.882], [7.292, 3.078, 23.185], [0.888, 8.328, 22.76], [1.158, 1.495, 17.77], [3.477, 10.08, 21.672], [4.848, 10.08, 23.144], [9.831, 3.922, 15.033], [2.033, 10.077, 23.193], [4.009, 9.085, 15.458], [0.826, 6.722, 18.871], [5.32, 1.316, 19.175], [3.624, 10.229, 19.347], [10.095, 6.578, 23.127], [4.848, 6.578, 23.149], [9.526, 3.08, 19.623], [5.058, 8.308, 18.849], [3.903, 3.087, 19.551], [2.19, 10.234, 17.868], [6.042, 4.942, 17.242], [10.146, 4.944, 19.031], [8.725, 3.077, 21.652], [10.039, 1.181, 19.081], [2.36, 1.329, 21.377], [10.136, 4.825, 21.174], [0.706, 8.94, 17.157], [2.363, 8.33, 21.379], [4.886, 4.831, 21.19], [8.748, 8.085, 17.598], [10.092, 10.082, 23.126], [7.607, 1.326, 21.374], [3.067, 4.696, 12.86], [6.863, 9.705, 14.229], [1.134, 7.608, 13.382], [8.051, 4.136, 13.266], [5.837, 6.397, 15.473], [2.266, 6.307, 17.351], [7.582, 0.964, 13.148], [3.101, 0.87, 8.259], [3.399, 8.452, 17.288], [8.905, 6.567, 19.56], [0.104, 9.24, 12.581], [2.66, 1.561, 12.519], [9.715, 8.297, 15.937], [6.092, 9.969, 18.934], [7.253, 3.159, 17.236], [9.077, 2.005, 17.347], [6.848, 2.493, 15.331], [8.952, 2.34, 13.924], [1.27, 0.401, 13.562], [5.492, 4.778, 13.975], [5.244, 2.009, 17.342], [9.187, 5.65, 14.265]]}, "run_times": ["melt and quench of 2 cells with the learned potential PET-MAD, 64 runs (164 atoms): 3,015 to 5,520 s each on 4 vCPUs (AMD EPYC, Intel Xeon).", "r²SCAN relaxation, 128 runs (164 atoms): 101 to 997 s each on 16 vCPUs (AMD EPYC, Intel Xeon).", "HSE06 single point, 4 runs (164 atoms): 421 to 898 s each on 16 vCPUs (AMD EPYC, Intel Xeon)."]}